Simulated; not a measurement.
{"formula": "Ni5Pd3", "space_group": "P4/mmm", "property": "phonon-limited electrical resistivity", "method": {"name": "Harmonic phonons and their coupling to each spin's electrons by linear response in PBEsol, without spin–orbit coupling, and then the Boltzmann equation with the spins held in the ground state's order, whose result our own script scales to the converged plasma energies", "program": "dft", "known_error": "It leaves out magnons and disorder of the spins, and in our tests it gave 0.24 to 0.79 times the measured resistivities of seven magnets that are ordered at 300 K, and Fe's current a polarisation of 21%, against 77% measured in a film (arXiv:2412.20531)."}, "notes": ["Ni and Pd are ordered here on sites with like surroundings, over which a real sample may mix them at random. The resistivity is the ordered model's. Scattering by disorder is left out, and can far outweigh the phonons', so the disordered alloy's may be many times higher.", "The mesh of phonons stands for a supercell 13 Å wide.", "The resistivity that is given without an axis is the inverse of the conductivity's mean over directions, any mean free path is a mean too, and each plasma energy a root mean square.", "The current is shared between the spins by Ziman's formula, as if only phonons scattered, and no collision flipped a spin.", "Magnons and disorder of the spins are left out. They add to the resistivity and mix the two spins' currents, the more so the nearer the ordering temperature is, which isn't calculated here.", "A magnet's phonons are interpolated plainly, with no correction from the mesh for the Fermi surface, which can put λ a fifth or more off.", "These numbers are for spins that are held in order, which can itself make directions differ. If the real crystal orders only below 300 K, or not at all, then at 300 K its current isn't polarised, and any disordered moments may scatter more than the phonons do.", "It's in PBEsol since we don't run r²SCAN's linear response on magnets.", "The remaining notes are on the crystal's structure and ground state.", "r²SCAN can give a metal moments that are too large, or that the real one lacks, and can choose the wrong order."], "caution": "Some of these results are doubtful; see the notes after them.", "structure": {"cell": {"a": 2.633, "c": 14.163}, "sites": [["Ni", "1a", 0, 0, 0], ["Ni", "2g", 0, 0, 0.2229], ["Ni", "2h", 0.5, 0.5, 0.1129], ["Pd", "1b", 0, 0, 0.5], ["Pd", "2h", 0.5, 0.5, 0.3507]], "relaxed_in": "r²SCAN", "starting_structure": "a calculated one from the Alexandria database"}, "values": {"resistivity_300K_microohm_cm": 4.0, "resistivity_by_axis_300K_microohm_cm": {"a": 3.8, "c": 4.7}, "current_weighted_mean_free_path_300K_nm": 37, "currents_spin_polarisation_towards_the_majority_percent": 80, "largest_size_of_that_polarisation_along_any_direction_percent": 83, "carriers_by_spin": {"majority": {"plasma_energy_eV": 4.7, "states_at_fermi_level_per_eV_per_atom": 0.2, "electron_phonon_coupling_lambda": 0.1, "transport_electron_phonon_coupling": 0.091}, "minority": {"plasma_energy_eV": 3.7, "states_at_fermi_level_per_eV_per_atom": 1.49, "electron_phonon_coupling_lambda": 0.43, "transport_electron_phonon_coupling": 0.49}}}, "ground_state": {"method": "r²SCAN", "program": "dft", "energy_above_hull_meV_per_atom": 48, "magnetic_order": "ferromagnetic", "kind_of_order_is_decided_in_this_method": false}, "notes_on_the_results": {"notes": ["The values aren't for the structure given, but for the one to which it relaxes again in PBEsol, where its volume is 1.9% smaller. The moments within its atoms' spheres are 14% below the ground state's, and its net moment is 3.99 μB per formula unit, against the ground state's 4.50.", "Any mean free path isn't scaled to the converged plasma energies, and its convergence wasn't checked. With an eighth of the points on the mesh for the Fermi surface, the resistivity differs by up to 1%. For any spin that carries much of the current, the full mesh's density of states is within 3% of the converged one. The phonons' own mesh wasn't refined. The phonons were calculated directly at none of the wavevectors that would double the primitive cell, so an instability there could be missed.", "The remaining notes are on the crystal's structure and ground state.", "The magnetic order is undecided, since the lowest states are too close to rank with confidence."]}, "run_times": {"this_property": ["PBEsol single point, 2 runs (8 atoms, spin-polarised): 12 s (98 k-points) and 30 s (900 k-points) on 4 vCPUs (Intel Xeon).", "PBEsol relaxation (8 atoms, 392 k-points, spin-polarised, 7 steps): 30 s on 4 vCPUs (Intel Xeon).", "PBEsol DFPT electron–phonon coupling with its ground state and Boltzmann resistivity (8 atoms, 675 k-points, 25-point q-mesh, 12,800-point fine k- and q-mesh, spin-polarised): 2.4 h on 60 vCPUs (Intel Xeon).", "Together these used 144 vCPU-hours."]}}